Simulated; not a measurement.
{"formula": "CsTi3Bi5", "space_group": "P6/mmm", "property": "optical response and colour of a metal", "method": {"name": "r²SCAN+rVV10", "program": "dft", "known_error": "In our tests on 21 metals, its reflectance near 633 nm missed the measured one by 4 percentage points in the median, but by 19 to 28 in copper, TiN and AuAl₂, and in an earlier test by 38 in VN."}, "notes": ["The spectrum is that of independent particles, without local fields or spin–orbit coupling. The free electrons' damping isn't calculated, but taken as 0.1 eV. The transitions between bands are smeared by 0.1 eV, and their lifetimes, which would smooth peaks and dips, are left out.", "A reflectance is a flat surface's at normal incidence, and the colour is that of its mirror reflection in daylight. They and ε are means over polarisations. The film is free-standing and has that mean ε, and the sunlight is AM1.5G. The sphere is far smaller than the wavelength, and a value for a range is a mean over photon energy. The dip is the lowest clear local minimum from 390 to 750 nm, and its place is only rough.", "The lowest plasmon is taken as the first energy at which ε₁ rises through zero with an ε₂ under 2, or under 5 if that zero is sharp. The strongest peak of energy loss can lie far higher. Over 8 eV ε₁ often grazes zero, so the plasmon can be many eV wide, and another zero could have counted. Its energy hasn't been tested against measurement."], "values": {"unscreened_plasma_energy_of_free_electrons_eV": 3.93, "least_unscreened_plasma_energy_over_polarisations_eV": 0.8, "polarisation_of_plasmon_and_onset": "across c", "lowest_plasmon_eV": 11.17, "interband_onset_eV": null, "reflectance_percent": {"450 nm": 37, "550 nm": 38, "633 nm": 36, "650 nm": 36}, "permittivity_at_633_nm": {"ε1": 6.3, "ε2": 8.4}, "dip_in_reflectance": {"wavelength_nm": 430, "reflectance_percent": 36}, "interband_ε2": {"0.5 eV": 29, "0.75 eV": 9.4, "1 eV": 8.4, "1.25 eV": 17, "1.5 eV": 10, "2 eV": 8.7, "3 eV": 10, "5 eV": 8.2}, "colour_CIELAB": {"L*": 69, "a*": -5, "b*": 1, "C*": 5}, "sunlight_absorbed_by_an_opaque_piece_percent": 53, "daylight_through_a_10_nm_film_percent": 38, "width_of_hyperbolic_range_eV": 0.62, "absorption_of_a_small_sphere_in_water_um2_per_um3": {"400 to 700 nm": 15, "700 to 1350 nm": 7.3}, "mean_interband_ε2_from_800_to_2500_nm": 14}, "structure": {"cell": {"a": 5.782, "c": 9.396}, "sites": [["Cs", "1a", 0, 0, 0], ["Ti", "3g", 0.5, 0, 0.5], ["Bi", "1b", 0, 0, 0.5], ["Bi", "4h", "1/3", "2/3", 0.2419]], "relaxed_in": "r²SCAN+rVV10", "starting_structure": "a calculated one from the Open Quantum Materials Database"}, "ground_state": {"method": "r²SCAN+rVV10", "program": "dft", "energy_above_hull_meV_per_atom": 0, "magnetic_order": "none"}, "notes_on_the_results": {"notes": ["The free electrons' plasma energy is 3.93 eV (4.8 across c and 0.8 along c). The plasmon is given for light polarised across c, where the crystal conducts best. That polarisation's ε₁ first rises through zero at 1.10 eV, but with an ε₂ of 17 that is too damped to count as a plasmon. The lowest zero that is sharp, or has little loss, is the plasmon at 11.17 eV.", "Up to 8 eV, the mean ε₂ of the transitions between bands has local peaks of 29 at 0.5 eV, 17 at 1.3 eV, 13 at 2.4 eV and 13 at 4.1 eV. For light polarised across c, the ε₂ of the transitions between bands is already over 1 at 0.3 eV, the lowest energy that is looked at, so no onset is given. A clear window, in which it stays under 1 just above the plasmon, is looked for only where the plasmon lies under 5 eV.", "Between 0.5 and 5 eV, a small sphere of it in water absorbs with its most prominent peak at 1.80 eV, where its cross-section for each volume is 15 μm² per μm³ and ε is −1.1 + 8.4i for the polarisation that absorbs most. By 5 eV that cross-section has risen further, to 71. The sphere's plasmon needs ε₁ near −3.5 and a small ε₂.", "From 0.3 eV, the lowest energy that is looked at, to 0.92 eV the crystal is hyperbolic: ε₁ is negative for one polarisation and positive for another, and in both larger in size than ε₂. The loss matters least at 0.30 eV, where ε is −188 + 90i across c and 9.1 + 3.8i along c. Its upper end is set by the negative ε₁, and just beyond it ε is −12 + 12i across c."]}, "run_times": {"this_property": ["r²SCAN+rVV10 single point with independent-particle optics (9 atoms, 320 k-points, 151 bands, k·p interpolation between the k-points): 68 s on 4 vCPUs (AMD EPYC)."]}}